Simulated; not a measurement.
{"formula": "C10H8N2O6V2Zn", "space_group": "P-1", "property": "magnetic ground state among collinear orders", "method": {"name": "r²SCAN+rVV10", "program": "dft", "known_error": "On insulators without a U in our tests, it told rightly whether a magnet has a net moment or is an antiferromagnet in 124 of 135, missed measured ordered moments by 0.4 μB on average, and gave an order to 9 of 22 that really have none. Its competing phases and elements may have used one too. Put on one zero, their energies agreed within 0.13 meV per atom in nine of ten, but about one magnetic run in fifty ended in another state."}, "notes": ["The gap in r²SCAN+rVV10 is typically 20 to 30% too narrow, by our tests."], "structure": {"cell": {"a": 7.986, "b": 8.084, "c": 10.214, "alpha": 72.06, "beta": 84.24, "gamma": 76.42}, "sites": [["N", "2i", 0.0905, 0.2618, 0.0742], ["N", "2i", 0.1227, 0.9284, 0.7672], ["H", "2i", 0.0801, 0.4172, 0.6782], ["H", "2i", 0.1344, 0.748, 0.1834], ["H", "2i", 0.1904, 0.069, 0.5717], ["H", "2i", 0.3019, 0.3736, 0.0576], ["H", "2i", 0.3048, 0.4804, 0.8022], ["H", "2i", 0.3457, 0.8108, 0.0556], ["H", "2i", 0.4668, 0.1046, 0.6424], ["H", "2i", 0.455, 0.0264, 0.1124], ["Zn", "2i", 0.0938, 0.1423, 0.2844], ["V", "2i", 0.2344, 0.7269, 0.4764], ["V", "2i", 0.3785, 0.3891, 0.3463], ["C", "2i", 0.0329, 0.7691, 0.9904], ["C", "2i", 0.0381, 0.7167, 0.1332], ["C", "2i", 0.0832, 0.3744, 0.7897], ["C", "2i", 0.1606, 0.8608, 0.9008], ["C", "2i", 0.2071, 0.4099, 0.8572], ["C", "2i", 0.2075, 0.3497, -0.0001], ["C", "2i", 0.2291, 0.0152, 0.6779], ["C", "2i", 0.3128, 0.8746, 0.9488], ["C", "2i", 0.3814, 0.0365, 0.7176], ["C", "2i", 0.4239, 0.9632, 0.855], ["O", "2i", 0.0599, 0.7734, 0.571], ["O", "2i", 0.2305, 0.8913, 0.3301], ["O", "2i", 0.2388, 0.5243, 0.4418], ["O", "2i", 0.2824, 0.234, 0.3325], ["O", "2i", 0.4179, 0.513, 0.1946], ["O", "2i", 0.4223, 0.7046, 0.5637]], "relaxed_in": "r²SCAN+rVV10", "starting_structure": "a measured one from the Crystallography Open Database"}, "values": {"magnetic_order": "none", "kind_of_order_is_decided_in_this_method": true, "net_moment_μB_per_formula_unit": 0.0}, "ground_state": {"method": "r²SCAN+rVV10", "program": "dft", "energy_above_hull_meV_per_atom": 163}, "notes_on_the_results": {"notes": ["No moments survive from a start with parallel spins."]}}